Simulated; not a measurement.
{"film": "amorphous In–Ga–Zn oxide (In:Ga:Zn = 2:1:3)", "defect": "one H in an oxygen vacancy", "method": "Plane-wave PAW DFT in VASP 6.6.1, with the potentials In_d, Ga_d_GW, Zn, O and H, at 450 eV, in a periodic amorphous cell of about 72 metal atoms, made self-consistent at the one k-point (¼, ¼, ¼). Each run begins with a rough one in PBEsol, which in a charged cell gives a BRMIX warning, as it starts from neutral atoms. Every run is a single point at a structure that r²SCAN relaxed in our DFT code, in a cell that a learned potential had quenched. A defect's structure is a minimum from a search about one site. It needn't be the lowest there, nor its charge the stable one. The cell has one defect for about 100 O, and a uniform background cancels any charge. Its O are matched to the perfect film's by the least movement, which also names any vacant site, and a distance from the defect is from the nearest of that site and its H. r²SCAN and LAK are meta-GGAs, and HSE06 is a screened hybrid. A quadrupole coupling, as NMR sees it, is C_Q = eQV_zz/h, where V_zz is the largest principal value in size of the electric field gradient at the nucleus, with the atoms at rest and no spin. η is that tensor's asymmetry, from 0 to 1, and near 1 the sign of C_Q means little. Q is 2.85783 for ²H, −25.58 for ¹⁷O, 772 for ¹¹⁵In, 107 for ⁷¹Ga and 122 for ⁶⁷Zn, in mb (Pyykkö, Mol. Phys. 116, 1328, 2018), the last good to 8%. The cores are frozen, so their polarisation is left out. The atoms described are any H, any hydroxyl's O, the nearest metal to any H on metal and, where electrons are trapped, the nearby metal or pair of metals whose spheres gain most s electrons in r²SCAN. Beside an H, those must also match the metals that hold the electrons in our DFT code. If that leaves no O or no metal, the most changed one is added, which is that within 4 Å whose 1s level the defect moves most, up or down. In, Ga and Zn count as bonded to O within 2.65, 2.35 and 2.5 Å, and to H within 2.45, 2.2 and 2.25, and H to O within 1.3.", "film's_making": "The film is modelled by 7 cubic, periodic and stoichiometric cells of 162 atoms, with no surface and no hydrogen of their own. A learned potential cooled each from a melt, at 10 K/ps from 1,900 to 700 K, at no pressure. 3 more of this film's cells were dropped for beginning to crystallise. r²SCAN relaxed the cells to zero pressure, though a cube keeps a shear stress of about 1 GPa, and aged them: it put a vacancy (neutral, and +2) or a proton at each O, or a hydride beside each metal atom, relaxed, undid that and relaxed again, and kept any form that was over 0.04 eV lower with no O–O or metal–metal bond. A wider search can still find lower ones. A sputtered or ALD film isn't made so, and its structure may differ.", "known_errors": "Against PySCF's r²SCAN with all electrons in 11 small molecules, the gradients at In, Ga and Zn were on average 10 to 12% too small with the usual potentials, and 2 to 4% with semicore ones, which free the next s and p shells. With either they were about 4% too small at O, and 3% too large at H. In four cells of amorphous InGaZnO₄, semicore potentials raised In's by 10%, Ga's by 9% and Zn's by 4%. No value here is corrected for that. In five defects' cells with the usual potentials, a cutoff of 600 eV or four k-points moved an element's in r²SCAN by under 1% on average. No larger cell was tried, and no second code has repeated a film.", "lab_check": "Against seven measured couplings of Zn, Ga and O in crystalline oxides and hydroxides, r²SCAN's median miss was 20%, which misses our bar of 15%, LAK's 20% and HSE06's 18%. r²SCAN's were 20 to 26% too small at three Ga, 43% at the one Zn, and up to 17% too large at three O. With semicore potentials, which we tried afterwards, its median miss was 18%. We found none at In or H, or in a film.", "series": "Quadrupole couplings: single H atoms in oxygen vacancies in amorphous In–Ga–Zn oxide (In:Ga:Zn = 2:1:3)", "cell": {"name": "cell 7, site 72", "atoms_with_no_defect": "In24 Ga12 Zn36 O90", "side_Å": 12.76, "film's_density_g/cm³": 6.06}, "charge": "+1", "hydrogen_is": "H on metal", "metals_about_the_vacant_site_in_the_perfect_film": "InGaZn", "atoms_within_4_Å_of_the_defect_or_described_below,_by_their_numbers_in_this_cell,_xyz_in_Å": "the vacant site: -0.16 0.03 -0.28; H 161: 0.00 0.00 0.00; Zn 45: 1.26 -1.07 0.31; In 5: -0.51 0.38 1.85; O 89: -0.21 -0.60 -2.97; O 90: 1.31 1.72 1.74; O 106: -1.23 2.42 0.71; O 143: 1.03 -1.16 2.34; O 135: 0.62 -2.74 -0.41; O 147: -2.08 -1.11 1.60; O 81: -2.94 0.77 -0.89; In 2: -2.78 -1.35 -0.40; Zn 58: 0.71 -2.15 -2.26; Zn 38: -1.87 2.46 -1.19; O 78: 3.07 -0.51 -0.06; Ga 25: 0.50 3.07 0.73; O 130: 0.97 3.42 -1.00; Ga 31: 0.99 2.54 -2.71; In 19: 3.40 1.47 0.78; O 153: -0.83 2.67 -2.92; Zn 52: 3.21 0.18 -2.06; O 141: -2.71 -2.15 -2.32; O 145: -1.67 0.81 3.52; O 150: 2.38 -1.38 -2.99; O 152: 2.02 1.17 -3.41", "about_this_form": ["The film doesn't go back once this defect is undone, so its changes include a lasting rearrangement."], "nuclei": [{"nucleus": "²H of atom 161", "is": "an H on metal", "neighbours_(and_how_many_O_each_metal_has)": "Zn at 1.69 Å (3 O), In at 1.96 Å (5 O); nearest O at 2.78 and 2.80 Å", "C_Q_MHz": {"r²SCAN": 0.033, "LAK": 0.034, "HSE06": 0.035}, "η": {"r²SCAN": 0.98, "LAK": 0.98, "HSE06": 0.96}}, {"nucleus": "¹⁷O of atom 89", "is": "the most changed O within 4 Å", "neighbours_(and_how_many_O_each_metal_has)": "Ga at 1.84 Å (5 O), Zn at 1.88 Å (4 O), Zn at 1.94 Å (4 O)", "from_the_defect_Å": 2.76, "in_the_perfect_film": "Ga at 1.90 Å (4 O), Ga at 1.91 Å (5 O), Zn at 1.93 Å (4 O), Zn at 2.03 Å (4 O)", "moved_from_there_Å": 0.19, "in_the_perfect_film_in_r²SCAN": {"C_Q_MHz": -1.09, "η": 0.83}, "C_Q_MHz": {"r²SCAN": 2.43, "LAK": 2.28, "HSE06": 2.54}, "η": {"r²SCAN": 0.28, "LAK": 0.33, "HSE06": 0.33}}, {"nucleus": "⁶⁷Zn of atom 45", "is": "the nearest metal to an H on metal", "neighbours": "O at 1.92, 1.93 and 2.04 Å; H at 1.69 Å; nearest metal In at 2.76 Å", "from_the_defect_Å": 1.69, "in_the_perfect_film": "O at 1.92, 1.93, 2.00 and 2.00 Å; nearest metal Zn at 2.88 Å", "moved_from_there_Å": 0.14, "in_the_perfect_film_in_r²SCAN": {"C_Q_MHz": -12.6, "η": 0.84}, "C_Q_MHz": {"r²SCAN": 15.5, "LAK": 15.9, "HSE06": 16.0}, "η": {"r²SCAN": 0.72, "LAK": 0.7, "HSE06": 0.71}}], "other_atoms_within_4_Å": {"columns": "the atom (and its neighbours), its distance from the defect in Å, C_Q in MHz in the perfect film in r²SCAN, the same here in r²SCAN, LAK and HSE06, and η here in r²SCAN", "rows": ["In 5 (5 O and 1 H, was 6 O) 1.96 -192 -261 -260 -278 0.71", "O 90 (In2GaZn) 2.78 1.20 1.74 -1.71 1.80 0.97", "O 106 (InGaZn2) 2.79 -1.40 1.02 0.98 1.06 0.34", "O 143 (In2Zn2) 2.81 2.38 -2.23 -2.03 -2.50 0.81", "O 135 (GaZn2) 2.84 -3.15 -3.60 -3.41 -3.76 0.63", "O 147 (In4) 2.84 2.20 2.41 2.20 2.61 0.68", "O 81 (In2Zn2) 2.93 2.94 3.11 3.01 3.24 0.83", "In 2 (5 O) 2.96 259 241 238 256 0.67", "Zn 58 (4 O) 3.07 24.1 -19.3 -19.5 -20.0 1.00", "Zn 38 (4 O) 3.10 25.0 -17.7 -18.1 -18.2 0.90", "O 78 (InZn3) 3.11 -1.68 1.79 1.73 -1.84 0.99", "Ga 25 (4 O) 3.20 17.2 13.8 13.8 14.5 0.58", "O 130 (Ga2Zn, was GaZn2) 3.64 4.68 5.62 5.39 5.75 0.67", "Ga 31 (4 O) 3.67 19.5 22.2 22.2 23.0 0.98", "In 19 (5 O) 3.78 396 412 409 431 0.35", "O 153 (In2GaZn, was InGaZn) 3.79 5.42 3.36 3.18 3.50 0.39", "Zn 52 (5 O) 3.81 7.7 -11.3 -11.5 -11.6 0.63", "O 141 (InZn3) 3.92 -2.92 -2.98 -2.89 -3.11 0.81", "O 145 (In2Zn) 3.97 4.52 4.64 4.17 4.97 0.42", "O 150 (GaZn3) 3.98 3.28 -2.89 -2.73 -2.96 0.28", "O 152 (Ga2Zn2) 3.98 -2.73 -4.11 -4.06 -4.19 0.67"]}, "run_times": ["r²SCAN ground state, with core levels and field gradients, in VASP, 2 runs (162 atoms): 465 to 532 s each on 16 vCPUs (Intel Xeon).", "LAK ground state, with core levels and field gradients, in VASP (162 atoms): 1,093 s on 16 vCPUs (AMD EPYC).", "HSE06 ground state, with core levels and field gradients, in VASP (162 atoms): 3,692 s on 16 vCPUs (AMD EPYC)."]}